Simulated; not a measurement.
{"material": "amorphous SiO₂/largely crystalline HfO₂ with an oxide layer of 50% Cs and 50% Nb", "family": "dipole layers between amorphous silica and largely crystalline hafnia", "design": {"dopant": "Cs", "codopant": "Nb", "share": 50}, "added_cations_1e14_per_cm2": {"Cs": 3.63, "Nb": 3.63}, "method": "Learned potentials made this structure. NEP89 quenched the two films, and PET-MAD relaxed them, and then, with every mass set to 25 u, melted the middle of the stack at 5000 K, held it at 3200 K for 4.5 ps, cooled it to 1400 K in 9 ps and then to 100 K, and relaxed it. r²SCAN at 500 eV (PAW, Γ point, dipole correction) then relaxed it for up to 12 steps, towards 0.12 eV/Å. Atoms tagged 0 stayed where the potentials put them, and those tagged 2 moved as one body. The undoped stacks' and crystalline oxides' values were calculated beforehand in the DFT code, with the same PAW files. A threshold shift is the vacuum step of a blank, which is the same stack with a layer of HfO₂, less this stack's.", "check_against_measurements": "This method missed its check: for six elements, differences between mean shifts were 0.32 V off, where 0.25 was allowed and predicting no change gives 0.44. That supports a large change's direction, and not its size. The other quantities are unchecked. No measured shift was compared for Cs. No measured shift was compared for Nb.", "limits": "There is no silicon channel, gate metal or fixed charge, and the layer was put at the interface by hand. The potentials have no explicit long-range electrostatics. PET-MAD's energies favour large dipoles more than r²SCAN's do, so it probably exaggerates differences between layers. The slab's free faces can set its gap. The melt's height is fixed by an assumed volume for each oxide, which the added thickness mostly repeats.", "note": "This is one small glass. Its step scatters from glass to glass by 0.6 to 1.2 V, depending on the layer, so only the mean of many is a prediction. A state's shares are as the DFT code divides it among the atoms, and another division would give other shares.", "zero_of_the_shifts": "The blank only adds HfO₂ to HfO₂, which should shift nothing, yet its vacuum step lies 0.26 ± 0.05 V from that of the stack with no layer, for an unknown cause. So the zero of these shifts is unsure by about that much, and those from the blank were mostly more negative than the measured ones.", "threshold_shift_of_all_cells_V": {"mean": -1.12, "standard_error": 0.103, "cells": 126, "mean_from_the_stack_with_no_layer": -0.86}, "r2SCAN": {"vacuum_step_hafnia_less_silica_eV": -0.56, "slab_gap_eV": 3.551, "highest_filled_state_shares": {"Si": 0.0, "O": 0.95, "Hf": 0.05, "Nb": 0.0, "Cs": 0.0}, "lowest_empty_state_shares": {"Si": 0.03, "O": 0.31, "Hf": 0.0, "Nb": 0.66, "Cs": 0.0}, "threshold_shift_V": -1.056, "largest_force_left_eV_per_angstrom": 0.092, "dopants": {"Cs": {"effective_coordination_number": 5.49, "oxygen_bond_angstrom": 3.146, "share_of_its_oxygens_on_Si": 0.17, "share_of_its_oxygens_on_Hf": 0.5}, "Nb": {"effective_coordination_number": 4.0, "oxygen_bond_angstrom": 1.867, "share_of_its_oxygens_on_Si": 0.25, "share_of_its_oxygens_on_Hf": 0.38}}, "Si_O_Si_bridges": 46, "oxygens_on_one_Si": 4, "O_O_bonds": 0}, "structure_from_the_learned_potentials": {"cell_angstrom": [10.5, 10.5, 30.0], "elements": "Si O Si O O O O O O Si O O O O Si Si O Si O Si O O O O Si O Si Si O O Si O O Si Si Si O O O Si O Si O O O Si Si Si Si O O O O O O O O O O O Si Si O O Si O O Si O O O O Hf O O O O O O O O O O O Hf Hf Hf O Hf O O O O O Hf Hf O O Hf O Hf O O O Hf O O O O Hf Hf O O Hf O O O O Hf Hf O O Hf Hf O O Hf O O Hf O O O Hf Hf O O O Hf O Hf O Hf O O O Nb O O Nb Nb O Cs Cs O O O O Nb O O Cs O Cs", "tags": "11101010110010101110000110000110000010011010110111100110111000100001110011112122211211121222111221212222121122212221211121121112211112211221222211111111111111111111", "positions_angstrom": [[5.736, 10.073, 10.933], [10.153, 1.096, 10.122], [2.988, 9.422, 11.536], [9.895, 1.526, 6.095], [5.796, 2.94, 12.228], [2.95, 8.216, 5.373], [4.346, 10.311, 11.701], [3.954, 6.67, 8.798], [6.222, 1.046, 10.432], [9.673, 1.138, 11.687], [7.539, 0.433, 5.327], [5.524, 9.154, 5.298], [7.602, 7.287, 14.344], [8.316, 4.594, 7.739], [8.229, 9.225, 11.402], [4.426, 3.384, 8.621], [0.371, 1.864, 12.562], [7.214, 4.518, 8.908], [1.83, 2.342, 10.398], [0.412, 2.685, 6.638], [1.203, 8.597, 7.284], [1.874, 0.763, 8.263], [1.94, 2.366, 6.222], [7.259, 5.919, 9.738], [8.211, 6.109, 11.041], [10.326, 4.081, 6.073], [7.068, 9.426, 5.768], [8.041, 10.284, 8.368], [0.317, 2.795, 8.267], [5.475, 8.866, 9.856], [1.856, 1.666, 11.866], [9.375, 7.399, 7.319], [2.1, 6.208, 6.867], [9.219, 7.242, 5.701], [4.06, 9.236, 6.028], [2.875, 1.327, 7.073], [8.267, 1.906, 11.956], [3.12, 4.274, 8.293], [8.546, 5.795, 5.376], [6.91, 2.343, 11.157], [6.79, 9.577, 12.08], [1.636, 7.568, 6.095], [8.416, 7.657, 11.464], [5.764, 4.244, 8.268], [7.44, 3.352, 10.019], [4.256, 3.305, 11.753], [8.265, 1.59, 6.204], [4.171, 8.284, 9.05], [0.49, 6.566, 10.367], [4.401, 3.003, 10.178], [7.949, 9.79, 9.894], [0.289, 7.352, 5.168], [3.415, 0.221, 6.029], [9.701, 5.616, 10.668], [2.946, 8.778, 10.027], [9.588, 9.929, 8.032], [7.538, 5.332, 12.286], [3.165, 2.332, 12.566], [9.409, 10.077, 12.099], [7.849, 1.303, 7.782], [10.303, 8.498, 8.082], [2.657, 5.803, 8.342], [1.399, 5.801, 9.306], [7.112, 9.356, 7.4], [8.732, 4.411, 6.195], [4.313, 8.902, 7.579], [8.168, 8.371, 5.167], [0.906, 1.681, 9.241], [2.96, 8.368, 12.719], [0.021, 7.972, 9.628], [4.19, 2.051, 7.718], [7.878, 3.098, 5.702], [4.464, 10.166, 19.368], [6.104, 8.868, 19.13], [0.735, 6.021, 21.214], [0.814, 10.422, 17.282], [0.727, 4.319, 24.832], [2.408, 5.938, 19.259], [4.229, 4.319, 24.832], [0.728, 9.568, 24.833], [9.48, 1.91, 22.823], [4.334, 0.779, 21.13], [2.372, 3.438, 19.102], [7.728, 9.567, 24.832], [7.746, 9.982, 19.652], [4.148, 4.695, 19.445], [5.944, 7.409, 20.632], [4.23, 9.568, 24.832], [2.438, 7.391, 20.64], [5.979, 9.885, 23.013], [5.977, 1.912, 22.823], [9.48, 9.884, 23.012], [7.718, 8.532, 21.047], [2.108, 8.506, 18.722], [0.742, 4.706, 19.649], [2.478, 8.417, 24.403], [4.225, 7.128, 24.77], [4.904, 6.759, 13.29], [9.48, 3.168, 24.405], [4.178, 3.256, 20.907], [4.229, 5.753, 23.302], [7.731, 4.318, 24.833], [7.731, 7.126, 24.773], [4.23, 1.878, 24.78], [9.483, 7.42, 20.687], [2.478, 4.637, 23.014], [0.739, 8.553, 20.852], [2.497, 0.552, 19.362], [9.48, 4.632, 23.01], [5.979, 3.167, 24.406], [9.48, 8.417, 24.404], [7.743, 0.771, 21.212], [0.729, 7.126, 24.777], [4.23, 0.506, 23.307], [2.473, 7.163, 22.819], [4.248, 6.036, 21.119], [0.73, 1.877, 24.778], [6.027, 3.646, 19.237], [7.828, 4.756, 19.444], [0.572, 10.06, 19.406], [2.481, 1.915, 22.824], [6.129, 0.879, 19.189], [9.486, 2.169, 20.714], [2.479, 3.169, 24.407], [0.65, 0.763, 21.121], [9.37, 0.82, 19.18], [2.475, 2.082, 20.69], [5.98, 4.635, 23.014], [5.98, 7.161, 22.821], [6.012, 2.244, 20.717], [7.691, 6.036, 21.074], [0.741, 3.28, 21.061], [7.799, 3.292, 20.959], [7.73, 0.503, 23.305], [0.728, 5.754, 23.303], [9.374, 8.814, 19.114], [4.126, 8.55, 20.624], [7.729, 1.876, 24.775], [0.73, 0.505, 23.306], [9.62, 6.036, 19.241], [7.731, 5.752, 23.303], [9.482, 7.16, 22.821], [5.979, 8.418, 24.403], [2.48, 9.889, 23.015], [9.565, 3.542, 19.115], [2.258, 5.776, 14.314], [6.53, 6.015, 13.797], [5.901, 6.125, 19.056], [7.723, 5.038, 17.419], [2.948, 6.394, 12.85], [2.379, 9.42, 17.076], [1.353, 6.634, 11.72], [2.863, 2.921, 15.862], [10.123, 7.137, 15.847], [4.311, 4.745, 17.392], [5.685, 7.211, 16.342], [2.332, 8.514, 15.573], [3.73, 4.795, 11.992], [5.941, 5.587, 16.946], [1.859, 0.055, 11.724], [6.222, 4.718, 15.145], [8.654, 2.313, 16.51], [4.06, 10.258, 17.32], [5.32, 9.487, 14.697]]}, "structure_after_r2SCAN": {"cell_angstrom": [10.5, 10.5, 30.0], "elements": "Si O Si O O O O O O Si O O O O Si Si O Si O Si O O O O Si O Si Si O O Si O O Si Si Si O O O Si O Si O O O Si Si Si Si O O O O O O O O O O O Si Si O O Si O O Si O O O O Hf O O O O O O O O O O O Hf Hf Hf O Hf O O O O O Hf Hf O O Hf O Hf O O O Hf O O O O Hf Hf O O Hf O O O O Hf Hf O O Hf Hf O O Hf O O Hf O O O Hf Hf O O O Hf O Hf O Hf O O O Nb O O Nb Nb O Cs Cs O O O O Nb O O Cs O Cs", "tags": "11101010110010101110000110000110000010011010110111100110111000100001110011112122211211121222111221212222121122212221211121121112211112211221222211111111111111111111", "positions_angstrom": [[5.736, 10.098, 10.894], [10.16, 1.089, 10.115], [2.99, 9.469, 11.518], [9.895, 1.526, 6.095], [5.817, 2.932, 12.225], [2.95, 8.216, 5.373], [4.337, 10.375, 11.623], [3.954, 6.67, 8.798], [6.218, 1.066, 10.378], [9.681, 1.146, 11.68], [7.539, 0.433, 5.327], [5.524, 9.154, 5.298], [7.648, 7.729, 14.212], [8.316, 4.594, 7.739], [8.211, 9.258, 11.414], [4.426, 3.384, 8.621], [0.366, 1.899, 12.536], [7.218, 4.517, 8.918], [1.834, 2.361, 10.384], [0.412, 2.685, 6.638], [1.203, 8.597, 7.284], [1.874, 0.763, 8.263], [1.94, 2.366, 6.222], [7.28, 5.89, 9.789], [8.233, 6.123, 11.09], [10.326, 4.081, 6.073], [7.068, 9.426, 5.768], [8.041, 10.284, 8.368], [0.317, 2.795, 8.267], [5.476, 8.856, 9.852], [1.858, 1.706, 11.864], [9.375, 7.399, 7.319], [2.1, 6.208, 6.867], [9.219, 7.242, 5.701], [4.06, 9.236, 6.028], [2.875, 1.327, 7.073], [8.264, 1.894, 11.93], [3.12, 4.274, 8.293], [8.546, 5.795, 5.376], [6.912, 2.34, 11.138], [6.765, 9.621, 12.067], [1.636, 7.568, 6.095], [8.391, 7.695, 11.412], [5.764, 4.244, 8.268], [7.46, 3.345, 10.01], [4.28, 3.339, 11.766], [8.265, 1.59, 6.204], [4.167, 8.284, 9.053], [0.528, 6.58, 10.388], [4.404, 3.041, 10.186], [7.943, 9.82, 9.897], [0.289, 7.352, 5.168], [3.415, 0.221, 6.029], [9.734, 5.649, 10.739], [2.943, 8.785, 10.025], [9.588, 9.929, 8.032], [7.587, 5.434, 12.407], [3.169, 2.374, 12.55], [9.406, 10.092, 12.11], [7.849, 1.303, 7.782], [10.303, 8.498, 8.082], [2.657, 5.803, 8.342], [1.392, 5.799, 9.296], [7.112, 9.356, 7.4], [8.732, 4.411, 6.195], [4.313, 8.902, 7.579], [8.168, 8.371, 5.167], [0.91, 1.685, 9.243], [2.994, 8.443, 12.729], [0.04, 7.972, 9.624], [4.19, 2.051, 7.718], [7.878, 3.098, 5.702], [4.716, 11.167, 19.654], [6.375, 9.872, 19.463], [0.984, 7.072, 21.543], [1.036, 11.4, 17.608], [0.991, 5.375, 25.167], [2.676, 6.96, 19.622], [4.492, 5.376, 25.167], [0.992, 10.625, 25.168], [9.744, 2.966, 23.158], [4.593, 1.808, 21.434], [2.64, 4.457, 19.435], [7.992, 10.624, 25.167], [7.996, 11.005, 20.005], [4.417, 5.739, 19.786], [6.21, 8.43, 20.961], [4.493, 10.624, 25.167], [2.683, 8.429, 20.988], [6.243, 10.941, 23.348], [6.24, 2.968, 23.158], [9.743, 10.941, 23.347], [7.978, 9.577, 21.399], [2.289, 9.487, 19.087], [1.009, 5.728, 20.001], [2.741, 9.474, 24.738], [4.489, 8.184, 25.105], [4.97, 6.884, 13.37], [9.743, 4.224, 24.74], [4.446, 4.296, 21.237], [4.493, 6.809, 23.637], [7.994, 5.375, 25.168], [7.995, 8.182, 25.108], [4.494, 2.934, 25.114], [9.741, 8.455, 21.032], [2.742, 5.693, 23.349], [0.986, 9.609, 21.216], [2.758, 1.571, 19.666], [9.743, 5.688, 23.345], [6.243, 4.224, 24.741], [9.743, 9.473, 24.739], [7.988, 1.821, 21.54], [0.992, 8.182, 25.112], [4.494, 1.562, 23.642], [2.736, 8.22, 23.154], [4.532, 7.084, 21.445], [0.993, 2.934, 25.113], [6.287, 4.644, 19.534], [8.089, 5.775, 19.808], [0.829, 11.089, 19.756], [2.744, 2.972, 23.159], [6.373, 1.888, 19.49], [9.753, 3.206, 21.056], [2.742, 4.226, 24.742], [0.926, 1.814, 21.444], [9.627, 1.838, 19.532], [2.749, 3.104, 21.016], [6.244, 5.692, 23.349], [6.243, 8.217, 23.156], [6.261, 3.259, 21.036], [7.959, 7.08, 21.419], [1.014, 4.323, 21.41], [8.053, 4.33, 21.287], [7.994, 1.559, 23.64], [0.992, 6.811, 23.638], [9.624, 9.83, 19.448], [4.372, 9.579, 20.917], [7.992, 2.932, 25.11], [0.994, 1.561, 23.641], [9.865, 7.063, 19.581], [7.995, 6.808, 23.638], [9.746, 8.217, 23.156], [6.242, 9.474, 24.737], [2.744, 10.945, 23.35], [9.842, 4.559, 19.462], [2.385, 5.952, 14.381], [6.669, 6.326, 13.89], [6.229, 7.12, 19.39], [8.034, 5.957, 17.751], [3.039, 6.47, 12.872], [2.543, 10.311, 17.4], [1.448, 6.652, 11.703], [3.179, 3.747, 16.429], [9.694, 8.335, 16.558], [4.554, 5.831, 17.732], [6.248, 8.128, 16.649], [2.391, 9.318, 15.955], [3.825, 4.843, 12.053], [6.267, 6.493, 17.274], [1.857, 0.092, 11.72], [6.46, 5.414, 15.53], [8.877, 3.219, 16.941], [4.259, 11.101, 17.6], [5.128, 9.845, 14.68]]}, "run_times": ["melt and quench of 2 cells with the learned potential PET-MAD, 64 runs (164 atoms): 2,175 to 7,073 s each on 4 vCPUs (AMD EPYC, Intel Xeon).", "r²SCAN relaxation, 127 runs (164 atoms): 113 to 1,420 s each on 16 vCPUs (AMD EPYC, Intel Xeon).", "HSE06 single point, 4 runs (164 atoms): 481 to 994 s each on 16 vCPUs (AMD EPYC, Intel Xeon)."]}